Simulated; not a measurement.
{"formula": "Sc2Rh5InSi2", "space_group": "P4/mbm", "property": "optical response and colour of a metal", "method": {"name": "r²SCAN", "program": "dft", "known_error": "In our tests on 21 metals, its reflectance near 633 nm missed the measured one by 4 percentage points in the median, but by 19 to 28 in copper, TiN and AuAl₂, and in an earlier test by 38 in VN."}, "notes": ["The spectrum is that of independent particles, without local fields or spin–orbit coupling. The free electrons' damping isn't calculated, but taken as 0.1 eV. The transitions between bands are smeared by 0.1 eV, and their lifetimes, which would smooth peaks and dips, are left out.", "A reflectance is a flat surface's at normal incidence, and the colour is that of its mirror reflection in daylight. They and ε are means over polarisations. The film is free-standing and has that mean ε, and the sunlight is AM1.5G. The sphere is far smaller than the wavelength, and a value for a range is a mean over photon energy.", "The lowest plasmon is taken as the first energy at which ε₁ rises through zero with an ε₂ under 2, or under 5 if that zero is sharp. The strongest peak of energy loss can lie far higher. Over 8 eV ε₁ often grazes zero, so the plasmon can be many eV wide, and another zero could have counted. Its energy hasn't been tested against measurement."], "caution": "Some of these results are doubtful; see the notes after them.", "structure": {"cell": {"a": 9.497, "c": 3.454}, "sites": [["Sc", "4g", 0.1738, 0.6738, 0], ["Rh", "2c", 0, 0.5, 0.5], ["Rh", "8j", 0.0718, 0.2148, 0.5], ["In", "2a", 0, 0, 0], ["Si", "4g", 0.3755, 0.8755, 0]], "relaxed_in": "r²SCAN", "starting_structure": "a calculated one from the Alexandria database"}, "values": {"unscreened_plasma_energy_of_free_electrons_eV": 3.43, "least_unscreened_plasma_energy_over_polarisations_eV": 1.56, "polarisation_of_plasmon_and_onset": "along c", "lowest_plasmon_eV": 18.52, "interband_onset_eV": null, "reflectance_percent": {"450 nm": 44, "550 nm": 52, "633 nm": 55, "650 nm": 56}, "permittivity_at_633_nm": {"ε1": 2.7, "ε2": 18}, "interband_ε2": {"0.5 eV": 50, "0.75 eV": 37, "1 eV": 30, "1.25 eV": 26, "1.5 eV": 20, "2 eV": 18, "3 eV": 13, "5 eV": 7.6}, "colour_CIELAB": {"L*": 77, "a*": 1, "b*": 8, "C*": 8}, "sunlight_absorbed_by_an_opaque_piece_percent": 45, "daylight_through_a_10_nm_film_percent": 27, "width_of_hyperbolic_range_eV": 0.0, "absorption_of_a_small_sphere_in_water_um2_per_um3": {"400 to 700 nm": 16, "700 to 1350 nm": 4.4}, "mean_interband_ε2_from_800_to_2500_nm": 31}, "ground_state": {"method": "r²SCAN", "program": "dft", "energy_above_hull_meV_per_atom": 4, "magnetic_order": "none"}, "notes_on_the_results": {"notes": ["The free electrons' plasma energy is 3.43 eV (1.6 across c and 5.5 along c). The plasmon is given for light polarised along c, where the crystal conducts best. That polarisation's ε₁ first rises through zero at 2.56 eV, but with an ε₂ of 8.3 that is too damped to count as a plasmon. The lowest zero that is sharp, or has little loss, is the plasmon at 18.52 eV.", "For light polarised along c, the ε₂ of the transitions between bands is already over 1 at 0.3 eV, the lowest energy that is looked at, so no onset is given. A clear window, in which it stays under 1 just above the plasmon, is looked for only where the plasmon lies under 5 eV.", "At 633 nm, by axis, ε is 8.8 + 21i across c and −9.5 + 11i along c. Depending on the polarisation, it reflects 50% across c and 66% along c, a contrast of 16 points.", "The absorption of a small sphere of it in water has no strong, clear peak between 0.5 and 5 eV, but rises to 67 μm² per μm³ by 5 eV. The sphere's plasmon needs ε₁ near −3.5 and a small ε₂.", "From 0.3 eV, the lowest energy that is looked at, to 2.55 eV, ε₁ is negative for one polarisation and positive for another, and that is the widest of several such stretches. But to count as hyperbolic it has to be larger in size than ε₂ in both, and no such range is 0.05 eV wide. Within that stretch it comes nearest at 1.60 eV, where ε is 11 + 20i across c and −18 + 18i along c.", "Its free electrons move almost only along one direction. Such a metal often opens a gap by a Peierls distortion, which needs a larger cell or less symmetry than the relaxation allows."]}, "run_times": {"this_property": ["r²SCAN single point with independent-particle optics (20 atoms, 224 k-points, 112-point k-mesh for the optics, 298 bands, k·p interpolation between the k-points): 5.0 min on 4 vCPUs (Intel Xeon)."]}}